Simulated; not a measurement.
{"formula": "La2Ir4InSn3", "space_group": "P-4m2", "property": "Mössbauer parameters", "of": {"nucleus": "193Ir"}, "method": {"name": "r²SCAN", "program": "dft", "known_error": "These runs use's own PAW data, which differ from the ground state's."}, "notes": ["Spin–orbit coupling is left out, which can move the gradients at and beside Ir, In and Sn. In our tests it moved some heavy elements' by next to nothing, and Bi's in Bi₂Se₃ by over half."], "caution": "Some of these results are doubtful; see the notes after them.", "values": {"sites": {"Ir1": {"isomer_shift_mm_per_s": -0.76, "quadrupole_splitting_mm_per_s": 0.4, "Vzz_1e21_V_per_m2": 2.6, "asymmetry": 0, "Vzz_axis": "along c"}, "Ir2": {"isomer_shift_mm_per_s": -0.78, "quadrupole_splitting_mm_per_s": 0.33, "Vzz_1e21_V_per_m2": 2.15, "asymmetry": 0, "Vzz_axis": "along c"}, "Ir3": {"isomer_shift_mm_per_s": 0.39, "quadrupole_splitting_mm_per_s": 1.55, "Vzz_1e21_V_per_m2": 9.81, "asymmetry": 0.38, "Vzz_axis": "at right angles to c"}}, "mean_isomer_shift_mm_per_s": -0.19}, "structure": {"cell": {"a": 4.452, "c": 11.058}, "sites": [["La", "2g", 0, 0.5, 0.2483], ["Ir", "1a", 0, 0, 0], ["Ir", "1b", 0.5, 0.5, 0], ["Ir", "2g", 0, 0.5, 0.6373], ["In", "1c", 0.5, 0.5, 0.5], ["Sn", "1d", 0, 0, 0.5], ["Sn", "2g", 0, 0.5, 0.8717]], "relaxed_in": "r²SCAN", "starting_structure": "a calculated one from the Alexandria database"}, "ground_state": {"method": "r²SCAN", "program": "dft", "energy_above_hull_meV_per_atom": 13, "magnetic_order": "none"}, "notes_on_the_results": {"notes": ["The parameters are for atoms at rest. Velocities are for the γ ray of 73 keV. The splitting has the sign of eQVzz, for the ground level's tabulated quadrupole moment Q of +751 mb (Stone, IAEA, INDC(NDS)-0833, 2021). A site's number counts its element's sites in the structure's order.", "At Ir1, a coarser mesh of k-points changes the quadrupole splitting by 0.03 mm/s.", "At Ir2, a coarser mesh of k-points changes the quadrupole splitting by 0.02 mm/s.", "By Löwdin's projections in the DFT code, Ir1's d orbitals hold 8.17 electrons, and dxy + dx²−y² − (dxz + dyz)/2 − dz² is −0.17, with z along the axis of Vzz; Ir2's d orbitals hold 8.17 electrons, and dxy + dx²−y² − (dxz + dyz)/2 − dz² is −0.16, with z along the axis of Vzz; Ir3's d orbitals hold 8.25 electrons, and dxy + dx²−y² − (dxz + dyz)/2 − dz² is −0.03, with z along the axis of Vzz. These counts move charge from anions to cations, so they compare only between sites with like neighbours, and to about 0.03 electron. A positive imbalance makes Vzz more positive, but uneven p orbitals, which aren't counted, often outweigh it.", "The isomer shift is against Ir metal, from the density at the nucleus by a straight line that is fitted to the measured shifts of 7 sites. So few sites make the known error itself unsure, and five of them are complex ions, which we calculated in salts of our own choice."]}, "run_times": {"this_property": ["r²SCAN single point with electric field gradients (10 atoms, 1,690 k-points): 2.3 min on 4 vCPUs (Intel Xeon).", "r²SCAN single point with electric field gradients on a coarser k-mesh as a check (10 atoms, 784 k-points): 2.1 min on 4 vCPUs (Intel Xeon).", "r²SCAN single point (10 atoms, 384 k-points): 42 s on 4 vCPUs (AMD EPYC).", "Together these used 20 vCPU-minutes."]}}